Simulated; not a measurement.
{"formula": "CaAgAu2Ga2", "space_group": "P-3m1", "property": "surface energy and work function", "of": {"face": "(1 0 -1 0)", "termination": "half a plane of CaAg, with AuGa at 1.29 Å beneath it as cut"}, "method": {"name": "r²SCAN on a slab", "program": "dft", "known_error": "In our r²SCAN tests, work functions were 0.2 eV too low on average and up to 0.7 (37 faces of 16 crystals), and five elements' mean surface energies within 21% of measurement; compounds' are untested."}, "notes": ["The surface stress is rough: in our test on one face of a metal, it went from 0.8 to 1.9 N/m with the mesh and the thickness.", "The cut leaves half of one plane on each side, and a face that ends in a whole plane can have very different values.", "The slab is bare and stoichiometric. A learned potential (PET-OMat) chose its cut and starting positions, from which r²SCAN relaxed it. A reconstruction may have been missed, and no other thickness was tried.", "The values leave out spin–orbit coupling."], "values": {"surface_energy_J_per_m2": 1.1, "work_function_eV": 3.62, "tensile_surface_stress_averaged_over_directions_N_per_m": 0.9, "outer_atoms_move_out_from_slab_middle_A": {"Ca": -0.36, "Ag": -0.22}}, "structure": {"cell": {"a": 4.463, "c": 6.825}, "sites": [["Ca", "1a", 0, 0, 0], ["Ag", "1b", 0, 0, 0.5], ["Au", "2d", "1/3", "2/3", 0.2865], ["Ga", "2d", "1/3", "2/3", 0.7053]], "relaxed_in": "r²SCAN", "starting_structure": "a calculated one from the Alexandria database", "slab": {"atoms": 48, "thickness_A": 15.5, "surface_cell": {"a": 6.82, "b": 8.93, "gamma": 90.0}}}, "ground_state": {"method": "r²SCAN", "program": "dft", "energy_above_hull_meV_per_atom": 18, "magnetic_order": "none"}, "notes_on_the_results": {"notes": ["The cut breaks 9.8 Ag–Au (2.96 Å), 9.8 Ag–Ga (2.93 Å), 9.8 Ca–Au (3.23 Å), 9.8 Ca–Ga (3.27 Å) and 6.6 Au–Ga (2.58 Å) bonds per nm², for the two new faces together.", "Another cut of this face gives 1.11 J/m², as the mean of its two sides."]}, "run_times": {"this_property": ["The learned potential PET-OMat, first guess at the structure, which DFT may not use (6 atoms): 7 s on 4 vCPUs (Intel Xeon).", "The learned potential PET-OMat, screening and relaxations of candidate slabs, 3 runs (at most 112 atoms): from 26 s (1 face) to 4.5 min (12 faces) on 16 vCPUs (AMD EPYC), summing to 5.9 min.", "r²SCAN relaxation in a fixed cell, 5 runs (cell with vacuum): from 11 s (12 atoms, 81 k-points, 5 steps) to 3.5 min (48 atoms, 30 k-points, 5 steps) on 16 vCPUs, summing to 7.3 min.", "r²SCAN single point, 6 runs: from 21 s (12 atoms, 910 k-points) to 2.0 min (24 atoms, 104 k-points, cell with vacuum) on 16 vCPUs, summing to 6.9 min.", "r²SCAN single point, 4 runs: from 27 s (6 atoms, 1,690 k-points) to 1.7 min (6 atoms, 1,768 k-points) on 4 vCPUs (Intel Xeon), summing to 4.0 min.", "Together these used 5.6 vCPU-hours.", "These runs were for 5 cuts of its faces together."]}}